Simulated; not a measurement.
{"formula": "ZrSeI", "space_group": "Pmmn", "property": "plasma frequency and Fermi velocity", "method": {"name": "r²SCAN+rVV10", "program": "The DFT code and BoltzTraP2 26.3.1", "known_error": "In our tests on 28 metals, its plasma frequencies missed the measured ones by 13% in the median and were mostly too high, most of all in the magnets Fe and FeSn, at 1.7 and 2.6 times the measured."}, "notes": ["BoltzTraP2 interpolated the bands from 1350 irreducible k-points. The sums over the Fermi surface are at 300 K, without spin–orbit coupling. The plasma frequency is Drude's, unscreened. All electrons are taken to have one mean free path λ, which isn't calculated. Correlations that make electrons heavier are left out."], "values": {"plasma_frequency_eV": 3.54, "rms_fermi_velocity_1e5_m_per_s": 5.98, "resistivity_times_mean_free_path_1e-16_ohm_m2": 24.7, "lowest_plasma_frequency_eV": 0.43, "highest_plasma_frequency_eV": 5.38, "resistivity_times_mean_free_path_along_best_axis_1e-16_ohm_m2": 11.6, "resistivity_times_mean_free_path_along_worst_axis_1e-16_ohm_m2": 982}, "structure": {"origin_choice": 2, "cell": {"a": 3.898, "b": 5.288, "c": 8.425}, "sites": [["Zr", "2a", 0.25, 0.25, 0.0949], ["Se", "2b", 0.25, 0.75, 0.1298], ["I", "2b", 0.25, 0.75, 0.6427]], "relaxed_in": "r²SCAN+rVV10", "starting_structure": "a calculated one from the Alexandria database"}, "ground_state": {"method": "r²SCAN+rVV10", "program": "dft", "energy_above_hull_meV_per_atom": 7, "magnetic_order": "none"}, "notes_on_the_results": {"notes": ["The plasma frequency is 5.38 eV along b, 2.92 along a and 0.43 along c, with a root mean square of 3.54. On their own k-mesh, these sums have 0.39 states per eV and atom at the Fermi level.", "The resistivity times λ is 11.6 × 10⁻¹⁶ Ω m² along b, 29.4 along a and 982 along c, with a harmonic mean of 24.7."]}, "run_times": {"this_property": ["r²SCAN+rVV10 single point with band energies (6 atoms, 240 k-points, bands at 90 k-points): 18 s on 4 vCPUs (Intel Xeon).", "r²SCAN+rVV10 single point with band energies, 6 runs (6 atoms, 240 k-points): from 8 s (bands at 320 k-points) to 46 s (bands at 1,350 k-points) on 16 vCPUs, summing to 1.9 min.", "BoltzTraP2, band interpolation and Boltzmann transport, 4 runs (6 atoms, 3 bands): from 3 s (531 irreducible k-points) to 11 s (1,350 irreducible k-points) on 4 vCPUs (AMD EPYC), summing to 28 s.", "Together these used 33 vCPU-minutes."]}}